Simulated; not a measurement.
{"formula": "Sm6TcO12", "space_group": "R-3", "property": "effective masses", "method": {"name": "r²SCAN without spin–orbit coupling or phonons, as the bare bands' conductivity masses, averaged over each edge's carriers at 300 K", "program": "Our DFT code and BoltzTraP2 26.3.1"}, "notes": ["A carrier's mass is the harmonic mean over directions.", "The distance to the next band is the least at one k-point, among the states within 0.1 eV of the edge.", "A density-of-states mass is that of one band with both spins which would hold as many carriers.", "Real 4f levels, which are left out, can lie within the gap, and then take the place of a band edge.", "The moments are held in their order, which a real crystal may have lost at 300 K. Another order, even of nearly the same energy, can halve or double a heavy mass.", "Coordinates of k are in the reciprocal axes of the conventional cell.", "The remaining notes are on the crystal's structure and ground state.", "Sm is calculated as trivalent, with its 4f electrons held in the core, so their moment and levels are left out. Its PAW file is pslibrary's, regenerated with an added f projector that was set by agreement with VASP.", "Sm's empty 4f level may really lie below the conduction band, and narrow the gap.", "r²SCAN can choose the wrong magnetic order, or give one to a crystal that really has none."], "caution": "Some of these results are doubtful; see the notes after them.", "structure": {"cell": {"a": 9.974, "c": 9.561}, "sites": [["Sm", "18f", 0.0457, 0.2569, 0.645], ["Tc", "3a", 0, 0, 0], ["O", "18f", 0.0361, 0.2254, 0.4026], ["O", "18f", 0.0406, 0.1812, 0.8918]], "relaxed_in": "r²SCAN", "starting_structure": "a calculated one from the Open Quantum Materials Database"}, "values": {"electron_mass_mₑ": 6.3, "electron_masses_by_direction_mₑ": {"in the ab plane": 7.5, "along c": 4.8}, "electron_density_of_states_mass_mₑ": 6.1, "effective_density_of_conduction_states_at_300_K_per_cm3": 3.8e+20, "conduction_bottom_at": "zone-boundary point k = (0.5, 0, 0.5)", "distance_to_the_next_conduction_band_of_its_spin_eV": 0.0, "distance_to_the_conduction_bottom_of_the_other_spin_eV": 0.4, "hole_mass_mₑ": 8.8, "hole_masses_by_direction_mₑ": {"in the ab plane": 35, "along c": 3.5}, "hole_density_of_states_mass_mₑ": 12, "effective_density_of_valence_states_at_300_K_per_cm3": 1e+21, "valence_top_at": "zone-boundary point k = (0.5, 0, 0.5)", "distance_to_the_next_valence_band_of_its_spin_eV": 0.93, "distance_to_the_valence_top_of_the_other_spin_eV": 1.01}, "ground_state": {"method": "r²SCAN", "program": "our DFT code", "energy_above_hull_meV_per_atom": 6, "magnetic_order_without_4f_moments": "ferromagnetic", "kind_of_order_is_decided_in_this_method": false}, "notes_on_the_results": {"notes": ["The gap of these bands, 0.36 eV, is well under HSE06's, 1.62, but HSE06 can overstate the gaps of such compounds, so either may be the nearer.", "The real crystal may be a metal, without these band edges.", "The remaining notes are on the crystal's structure and ground state.", "The magnetic order is undecided, since the lowest states are too close to rank with confidence.", "Without a U, the gap in r²SCAN of a compound with moments on an open d shell can be several times too narrow."], "on_the_method": {"known_error": "We have no test on magnets or on bands as narrow as its electrons' and holes', whose masses depend strongly on the functional, and whose real carriers often hop as small polarons."}}, "run_times": {"this_property": ["Our DFT code, r²SCAN single point with band energies, 5 runs (19 atoms, 160 k-points, spin-polarised): from 19 s (bands at 46 k-points) to 1.9 min (bands at 320 k-points) on 16 vCPUs (Intel Xeon), summing to 4.9 min.", "BoltzTraP2, band interpolation and Boltzmann transport (19 atoms, 5 bands, 314 irreducible k-points): 4 s on 4 vCPUs (AMD EPYC).", "Together these used 79 vCPU-minutes."]}}